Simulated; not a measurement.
{"formula": "CoNiSb6", "space_group": "C2/m", "property": "relaxed structure and formation energy", "method": {"name": "r²SCAN", "program": "dft", "known_error": "On compounds other than oxides and halides in our tests, it missed measured formation enthalpies by 0.06 eV per atom and volumes by 1.6% on average. Its competing phases and elements may have used any of our builds. Put on one zero, their energies agreed within 0.13 meV per atom in nine of ten, but about one magnetic run in fifty ended in another state."}, "notes": ["A learned potential took the relaxation's first steps, and DFT finished it. No distortion of lower symmetry was looked for, except any that an order of spins or orbitals brings, so the crystal may be unstable against one.", "The values with spin–orbit coupling rest on a further run, with no atom moved. All the others leave it out.", "The hull is built from a list of measured and predicted phases of these elements, in the same method. Most of those were relaxed by a learned potential and then loosely by DFT, which in a few left the potential's cell as it was.", "In our tests the cohesive energies of 22 transition metals missed by 0.4 eV per atom on average, and a compound carries its elements' errors in proportion.", "The states at the Fermi level are averaged over about 0.1 eV.", "A label such as Sb1 counts that element's sites, in the structure's order.", "Our list of phases has no other structure of this formula, so none was compared.", "The relaxed crystal is itself among the listed phases, one from the Materials Project.", "r²SCAN puts the magnetic metals Cr, Fe and Co too low in energy beside many of their compounds, so one that has been made can seem unstable, most of all where that element is among its competing phases. In our tests, the formation energies of CoSb, Co₂P, Zr₂Co, HfCo₂, FeGe, FeSi and Cr₃Si lay about 0.1 to 0.2 eV per atom above measured ones, but those of Pt's alloys with Cr or Fe (CrPt₃, FePt, FePt₃ and Fe₃Pt) lay about as far below."], "structure": {"cell": {"a": 12.863, "b": 9.122, "c": 9.12, "beta": 134.83}, "sites": [["Co", "4e", 0.25, 0.25, 0], ["Ni", "4f", 0.25, 0.25, 0.5], ["Sb", "4i", 0.1619, 0, 0.3207], ["Sb", "4i", 0.1671, 0, 0.0092], ["Sb", "8j", 0.0024, 0.3415, 0.8378], ["Sb", "8j", 0.1586, 0.1647, 0.6614]], "relaxed_in": "r²SCAN", "before_relaxation": {"source": "a calculated one from the Materials Project", "space_group": "C2/m", "cell": {"a": 12.936, "b": 9.162, "c": 9.162, "beta": 134.87}, "sites": [["Co", "4e", 0.25, 0.25, 0], ["Ni", "4f", 0.25, 0.25, 0.5], ["Sb", "4i", 0.1639, 0, 0.3226], ["Sb", "4i", 0.1669, 0, 0.007], ["Sb", "8j", 0.0028, 0.3406, 0.8374], ["Sb", "8j", 0.1594, 0.1654, 0.6622]]}}, "values": {"formation_energy_eV_per_atom": -0.128, "energy_above_hull_meV_per_atom": 16, "cohesive_energy_eV_per_atom": 3.21, "band_gap_eV": 0.0, "states_at_fermi_level_per_eV_per_atom": 0.4, "unenhanced_sommerfeld_coefficient_mJ_per_K2_per_mol_of_atoms": 0.93, "density_g_per_cm3": 7.42, "volume_Å3_per_atom": 23.71, "magnetic_order": "none", "formation_energy_with_spin_orbit_eV_per_atom": -0.123, "band_gap_with_spin_orbit_eV": 0.0, "states_at_fermi_level_with_spin_orbit_per_eV_per_atom": 0.4, "dimensions_of_bonding": 3, "is_polar": false, "nearest_neighbours_Å": {"Co–Sb": 2.53, "Ni–Sb": 2.56}, "neighbours": {"Co": "6 Sb (4 at 2.53 and 2 at 2.54 Å) [octahedron, angles 85 to 95°]", "Ni": "6 Sb (2 at 2.56 and 4 at 2.57 Å) [octahedron, angles 85 to 95°]", "Sb1": "2 Ni at 2.56 Å (126° apart) and 2 Sb at 2.89 and 3.00 Å", "Sb2": "2 Co at 2.54 Å (127° apart) and 2 Sb at 2.89 and 3.00 Å", "Sb3": "1 Co at 2.53 Å, 1 Ni at 2.57 Å (Co–Sb–Ni 127°) and 2 Sb at 2.89 and 3.00 Å", "Sb4": "1 Co at 2.53 Å, 1 Ni at 2.57 Å (Co–Sb–Ni 127°) and 2 Sb at 2.89 and 3.00 Å"}, "lowest_mixture_of_other_formulas": [{"formula": "CoSb3", "space_group": "Im-3", "share_of_atoms": 0.5, "formation_energy_eV_per_atom": -0.142, "structure_is_from": "the Materials Project"}, {"formula": "NiSb2", "space_group": "Pnnm", "share_of_atoms": 0.375, "formation_energy_eV_per_atom": -0.193, "structure_is_from": "the Materials Project"}, {"formula": "Sb", "share_of_atoms": 0.125}], "energy_above_that_mixture_meV_per_atom": 16}, "notes_on_the_results": {"notes": ["The formation energy is relative to ferromagnetic fcc Co (lower in r²SCAN than its usual form), ferromagnetic fcc Ni and rhombohedral Sb.", "No lower state came from starting with parallel or opposed spins."]}, "run_times": {"relaxation_and_ground_state": ["The learned potential PET-OMat, first guess at the structure, which DFT may not use (16 atoms): 9 s on 4 vCPUs (AMD EPYC).", "r²SCAN single point (16 atoms, 3×3×3 k-mesh, spin-polarised): 29 s on 4 vCPUs (AMD EPYC).", "r²SCAN single point, 12 runs: from 8 s (16 atoms, 96 k-points, light settings) to 46 s (32 atoms, 48 k-points, spin-polarised, light settings) on 16 vCPUs, summing to 4.8 min.", "r²SCAN relaxation (16 atoms, 105 k-points, 6 steps): 39 s on 16 vCPUs (Intel Xeon).", "r²SCAN single point with band energies (16 atoms, 108 k-points, bands at 171 k-points): 23 s on 16 vCPUs (AMD EPYC).", "r²SCAN single point with density of states (16 atoms, 60 k-points, 480-point k-mesh for the density of states): 18 s on 16 vCPUs (AMD EPYC).", "r²SCAN+SOC single point with density of states (16 atoms, 60 k-points, 480-point k-mesh for the density of states): 62 s on 16 vCPUs (AMD EPYC).", "Together these used 2.0 vCPU-hours."]}}